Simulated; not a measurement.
{"formula": "Sr2DyNbO6", "space_group": "P2_1/c", "property": "point defect", "of": {"defect": "W on Nb's site"}, "method": {"name": "r²SCAN supercell at one k-point, searched from several starting structures in PBEsol, relaxed in VASP, given its energies by single points in our DFT code, corrected for its size, and set against HSE06's band edges", "program": "VASP 6.6.1 for the supercells' structures, with our DFT code for their energies, our DFT code for the band edges and the permittivity, and pydefect 0.10.1 for the correction", "known_error": "Twenty donors' levels were 0.15 eV from measured ones on average, but the seven deeper than 0.1 eV were 0.4 off and the worst 1.4; formation energies were 0.5 eV off for Schottky and Frenkel pairs, nearly all in halides, and a like calculation of neutral oxygen vacancies was 0.8 eV off. All those tests but the oxygen vacancies' had VASP's energies for the supercells, and not our DFT code's. The cells weren't relaxed again in our DFT code, which would usually change the energies only slightly. A capture's relaxation and emission peak are more sensitive to that."}, "notes": ["Charges from +1 to −3 were calculated, in a supercell of 80 atoms whose images lie 11.6 Å apart. There, at one mean-value k-point, away from Γ, VASP relaxed 20 defect structures with PBEsol, and then, with r²SCAN, the best at each charge that the defect held. A relaxation stops, often at its first step in the second functional, once it is predicted to gain under 4 meV more in the first or 8 meV in the second, and that gain is counted. One that runs out of steps may have up to 50 meV left. The size correction (after Kumagai and Oba) uses a static permittivity of 29 to 35 by axis.", "Aligned by the mean electrostatic potential, HSE06's valence-band top lies 0.75 eV below r²SCAN's, and its conduction-band bottom 0.32 eV above r²SCAN's, whose gap is 3.80 eV with the supercell's settings. The 4f electrons of Dy are held in the core, so any band edge, level or trapping that they would bring is left out. Unless it is said below, a deep level stays put while those edges move, so its depth changes by that edge's shift.", "Where W has a partly filled d or f shell, its levels are less sure, since r²SCAN misplaces such a shell.", "Spin–orbit coupling is left out, though it is strong in the 5d shell of W, so any level or spin that involves that shell is less sure.", "The remaining notes are on the crystal's structure and ground state.", "Dy is calculated as trivalent, with its 4f electrons held in the core, so their moment and levels are left out. Its PAW file is pslibrary's, regenerated with an added f projector that was set by agreement with VASP.", "The gap in r²SCAN is usually too narrow, but the 4f levels that are left out, above all Pr's and Tb's, can really lie inside a wide gap, and make the real one narrower still."], "caution": "Some of these results are doubtful; see the notes after them.", "values": {"host_band_gap_eV": 4.87, "stable_charges": [1, 0, -1], "transition_levels": [{"charges": "+1/0", "above_valence_band_eV": 4.16, "below_conduction_band_eV": 0.71}, {"charges": "0/-1", "above_valence_band_eV": 4.6, "below_conduction_band_eV": 0.27}], "formation_energy_with_fermi_level_at_valence_band_top_eV": {"+1": -3.68, "0": 0.48, "-1": 5.08}, "formation_energy_with_fermi_level_in_mid_gap_eV": -1.24, "growth_for_these_energies": {"favours_the_defect": "most", "chemical_potentials_from_elements_at_0_K_eV": {"W": 0.0, "Nb": -2.37}, "in_equilibrium_with": ["elemental W", "solid Dy₂O₃ from the Materials Project", "solid Sr₃WO₆ from the Materials Project", "solid Sr₇W₄O₁₉ from the Materials Project"]}, "unpaired_electrons": {"+1": 0, "0": 1, "-1": 2}, "capture_of_a_carrier": {"charge_before": 0, "captures": "hole", "zero_phonon_line_eV": 4.16, "relaxation_energy_eV": 0.89, "mean_phonon_energy_meV": 82, "huang_rhys_factor": 10.9, "classical_barrier_to_nonradiative_capture_eV": 2.98, "emission_peak_if_radiative_eV": 3.27, "emission_width_at_300_K_eV": 0.67}}, "structure": {"cell": {"a": 5.806, "b": 5.887, "c": 10.067, "beta": 125.01}, "sites": [["Sr", "4e", 0.2583, 0.0375, 0.7496], ["Dy", "2a", 0, 0, 0], ["Nb", "2d", 0.5, 0, 0.5], ["O", "4e", 0.1837, 0.0243, 0.2654], ["O", "4e", 0.2676, 0.6968, 0.0416], ["O", "4e", 0.351, 0.2253, 0.0453]], "relaxed_in": "r²SCAN", "starting_structure": "a calculated one from the Open Quantum Materials Database"}, "ground_state": {"method": "r²SCAN", "program": "our DFT code", "energy_above_hull_meV_per_atom": 0, "magnetic_order_without_4f_moments": "none"}, "notes_on_the_results": {"notes": ["The formation energies and levels are from single points in our DFT code with r²SCAN, at the same k-point, on the structures that VASP relaxed: the perfect cell's and the defect's at charges of +1, 0 and −1. The elements' energies are our DFT code's too, as the chemical potentials are. The structures, the spins, the orbitals that decide which states count and the relaxation that follows a capture are VASP's. So are r²SCAN's own gap and band edges above, and the energy by which the perfect crystal traps a carrier, which therefore compares only roughly with the energies here. Any other structure's energy is VASP's, plus the two codes' difference at the nearest of those charges. Our DFT code holds the 4f electrons of Dy in the core too, with an f projector that was set by agreement with VASP.", "At a charge of +1, it has 6 O at 1.94 Å, where Nb had 6 O at 2.00 Å. At a charge of 0, with one unpaired electron and 77% of the atoms' spin on one W, it has 6 O at 1.95 to 2.00 Å, where Nb had 6 O at 2.00 Å. At a charge of −1, with two unpaired electrons and 73% of the atoms' spin on one W, it has 6 O at 2.01 to 2.05 Å, where Nb had 6 O at 2.00 Å.", "At a charge of 0 the defect can capture a hole from the valence-band top, which frees 4.16 eV. The atoms then move, by 1.7 amu^½ Å in mass-weighted distance, and give 0.89 eV to phonons, so the emission peaks at 3.27 eV. Of that relaxation, 0.38 eV is the correction for the cell's size, mostly for the ions' polarisation beyond it. The motion and its forces are only those within the cell. By the forces that set off that motion, the phonons' mean energy is 82 meV, and so the Huang–Rhys factor is 11. That makes the band 0.64 eV wide at half its height in the cold, and 0.67 eV at 300 K. The two states' parabolas cross 3.0 eV up, which is the classical barrier to capture without light. Any error in HSE06's gap passes into these energies. Stiff modes rule the phonons' mean energy, so the Huang–Rhys factor is a lower bound. This isn't the light of a transition within W's own d or f shells, which wasn't calculated. The hole is taken from its band's edge, though by this method it first traps itself in this crystal, by 0.72 eV, which would lower the zero-phonon line by as much. In our tests in GaN, this method's emission peaks were 0.15 to 0.9 eV too low.", "O₂ is taken as no richer than at 1000 K and 1 bar, and all else is at 0 K. With the Fermi level less than 3.68 eV above the valence-band top its energy is below zero, so it would form until it had pushed the Fermi level back.", "The level (0/−1) lies inside r²SCAN's own conduction band, and would leave the gap if it moved with that edge to HSE06's. By this method, the last electron at a charge of −1 is bound hardly more deeply, if at all, than one that traps itself in the perfect crystal, which gains 0.33 eV with its self-interaction avoided. So it may belong or pass to the host, and that charge may not be stable. Each charge's spin was chosen at a k-point that splits degenerate levels, and in PBEsol unless another came close there, so a higher one may be the true one. Only the nearest neighbours are listed, so longer bonds may be left out. In such a compound of Nb, HSE06's gap may be too wide as well as too narrow, and the levels' depths err with it. The edges' error also passes into the formation energies of charged states, and of those with a shallow or localised carrier."]}, "run_times": {"this_property": ["Our DFT code, r²SCAN single point (20 atoms, 36 k-points): 15 s on 4 vCPUs (AMD EPYC).", "Our DFT code, HSE06 single point with band energies (20 atoms, 24 k-points, bands at 5 k-points): 1.9 min on 16 vCPUs (AMD EPYC).", "Our DFT code, r²SCAN single point with band energies (20 atoms, 64 k-points, bands at 4 k-points): 21 s on 4 vCPUs (AMD EPYC).", "Our DFT code, r²SCAN DFPT Γ-point phonons, permittivity and Born charges with their ground state (20 atoms, 36 k-points, 144-point k-mesh for the field's response in a reduced basis): 8.5 min on 16 vCPUs (AMD EPYC).", "pydefect, finite-size charge corrections, 24 runs: 2 to 3 s each on 4 vCPUs, summing to 59 s.", "Our DFT code, r²SCAN single point, 4 runs (80 atoms, 1 k-point): from 16 s to 56 s (spin-polarised, charged cell) on 16 vCPUs (Intel Xeon), summing to 2.6 min.", "Its runs, timed or not, include those on the perfect crystal, and any on an element, but not those behind its hull of competing phases."]}}